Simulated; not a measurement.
{"formula": "CuMnSbS4", "space_group": "Imma", "property": "magnetic moments under pressure", "method": {"name": "r²SCAN, from cells of slightly less and more volume with the shape and atoms relaxed, at 0 K", "program": "dft", "known_error": "In our tests of r²SCAN on three strongly magnetic metals, the net moment's fall with pressure was within 12% of the measured one in two of them, but three times too small in YFe₂, and in 29 crystals whose d ln m/d ln V was 1 or more, another meta-GGA found no magnetic order in half, and typically differed by a factor of two in the rest."}, "notes": ["The values leave out spin–orbit coupling.", "The remaining notes are on the crystal's structure and ground state.", "Without a U, r²SCAN can turn an insulating sulfide or selenide with moments into a metal, as r²SCAN did GaV₄S₈ in our tests, though most such metals had no gap in HSE06 either.", "r²SCAN can give a metal moments that are too large, or that the real one lacks, and can choose the wrong order."], "values": {"log_moment_slope_with_log_volume": 0.54, "hydrostatic_bulk_modulus_GPa": 76.1}, "structure": {"cell": {"a": 7.172, "b": 7.283, "c": 10.529}, "sites": [["Cu", "4e", 0, 0.25, 0.6414], ["Mn", "4c", 0.25, 0.25, 0.25], ["Sb", "4a", 0, 0, 0], ["S", "8h", 0, 0.0168, 0.2458], ["S", "8i", 0.2398, 0.25, 0.4941]], "relaxed_in": "r²SCAN", "starting_structure": "a calculated one from the Alexandria database"}, "ground_state": {"method": "r²SCAN", "program": "dft", "energy_above_hull_meV_per_atom": 43, "magnetic_order": "ferromagnetic"}, "notes_on_the_results": {"notes": ["With 2% less and more volume (steps of 0.02 in ln V), and the shape and atoms relaxed, in the same magnetic order, the pressure changes by +1.59 and −1.45 GPa, which is a bulk modulus of 76.1 GPa. Each 1% of volume changes a by 0.36%, b by 0.28% and c by 0.37%.", "The integral of the spin density's size, which is 0.67 μB per atom, changes by −1.10% when squeezed and by +1.05% when stretched, so d ln m/d ln V is 0.54. The net moment changes by −0.025 and +0.020 μB per formula unit."]}, "run_times": {"this_property": ["r²SCAN relaxation in a fixed cell, 8 runs (14 atoms, 7×7×7 k-mesh, spin-polarised): from 37 s (4 steps) to 55 s (5 steps) on 16 vCPUs (AMD EPYC), summing to 6.0 min."]}}